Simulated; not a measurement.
{"formula": "Sr3Ir2Sn2", "space_group": "Pbcm", "property": "Mössbauer parameters", "of": {"nucleus": "119Sn"}, "method": {"name": "r²SCAN", "program": "dft", "known_error": "In our tests its isomer shifts missed 27 measured ones by 0.12 mm/s on average, and its splittings were typically a quarter off, and too large for tin(II)."}, "notes": ["The parameters are for atoms at rest. Velocities are for the γ ray of 23.87 keV. The splitting has the sign of eQVzz, for the excited level's tabulated quadrupole moment Q of −132 mb (Stone, IAEA, INDC(NDS)-0833, 2021). A site's number counts its element's sites in the structure's order.", "The isomer shift is against CaSnO₃ or SnO₂, from the density at the nucleus by a straight line that is fitted to the measured shifts of 27 sites. How well it ranks similar crystals hasn't been tested.", "Spin–orbit coupling is left out, which can move the gradients at and beside Ir and Sn. In our tests it moved some heavy elements' by next to nothing, and Bi's in Bi₂Se₃ by over half."], "structure": {"cell": {"a": 6.221, "b": 8.443, "c": 14.379}, "sites": [["Sr", "4d", 0.1291, 0.2374, 0.25], ["Sr", "8e", 0.3514, 0.6048, 0.5942], ["Ir", "8e", 0.1325, 0.5304, 0.0905], ["Sn", "4c", 0.1129, 0.25, 0], ["Sn", "4d", 0.348, 0.586, 0.25]], "relaxed_in": "r²SCAN", "starting_structure": "a calculated one from the Alexandria database"}, "values": {"sites": {"Sn1": {"isomer_shift_mm_per_s": 1.64, "quadrupole_splitting_mm_per_s": 0.65, "Vzz_1e21_V_per_m2": -7.71, "asymmetry": 0.31, "Vzz_axis": "at 17° to its shortest bond (to Ir)"}, "Sn2": {"isomer_shift_mm_per_s": 1.83, "quadrupole_splitting_mm_per_s": -1.47, "Vzz_1e21_V_per_m2": 17.7, "asymmetry": 0.01, "Vzz_axis": "at 85° to its shortest bond (to Ir)"}}, "mean_isomer_shift_mm_per_s": 1.73}, "ground_state": {"method": "r²SCAN", "program": "dft", "energy_above_hull_meV_per_atom": 14, "magnetic_order": "none"}, "notes_on_the_results": {"notes": ["By Löwdin's projections, Sn1's valence shell holds 1.30 s and 2.85 p electrons, of which the p orbital along the axis of Vzz holds 0.94 electrons, and the two across it 0.95 each on average; Sn2's valence shell holds 1.29 s and 3.06 p electrons, of which the p orbital along the axis of Vzz holds 0.93 electrons, and the two across it 1.07 each on average. These counts move charge from anions to cations, so they compare only between sites with like neighbours, and to about 0.03 electron. In our tests an imbalance of under 0.2 electron followed the gradient poorly. In a few test crystals an s electron was worth about +3.6 mm/s of shift, and a p electron −0.4."]}, "run_times": {"this_property": ["r²SCAN single point with electric field gradients, 2 runs (28 atoms): 14 s (126 k-points) and 30 s (105 k-points) on 16 vCPUs.", "r²SCAN single point (28 atoms, 120 k-points): 25 s on 16 vCPUs (AMD EPYC).", "Together these used 18 vCPU-minutes."]}}